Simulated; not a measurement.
{"formula": "V12Ga3As", "space_group": "Pmmm", "property": "magnetic moments under pressure", "method": {"name": "r²SCAN, from cells of slightly less and more volume with the shape and atoms relaxed, at 0 K", "program": "dft", "known_error": "In our tests of r²SCAN on three strongly magnetic metals, the net moment's fall with pressure was within 12% of the measured one in two of them, but three times too small in YFe₂, and in 29 crystals whose d ln m/d ln V was 1 or more, another meta-GGA found no magnetic order in half, and typically differed by a factor of two in the rest."}, "notes": ["The remaining notes are on the crystal's structure and ground state.", "r²SCAN can give a metal moments that are too large, or that the real one lacks, and can choose the wrong order."], "caution": "Some of these results are doubtful; see the notes after them.", "structure": {"cell": {"a": 4.764, "b": 4.747, "c": 9.52}, "sites": [["V", "2m", 0, 0.2514, 0], ["V", "2n", 0, 0.2564, 0.5], ["V", "2s", 0.5, 0, 0.1247], ["V", "2s", 0.5, 0, 0.3752], ["V", "4x", 0.2492, 0.5, 0.2543], ["Ga", "1f", 0.5, 0.5, 0], ["Ga", "2q", 0, 0, 0.2518], ["As", "1h", 0.5, 0.5, 0.5]], "relaxed_in": "r²SCAN", "starting_structure": "a calculated one from the Alexandria database"}, "values": {"log_moment_slope_with_log_volume": null, "hydrostatic_bulk_modulus_GPa": 159}, "ground_state": {"method": "r²SCAN", "program": "dft", "energy_above_hull_meV_per_atom": 37, "magnetic_order": "antiferromagnetic", "kind_of_order_is_decided_in_this_method": false}, "notes_on_the_results": {"notes": ["With 2% less and more volume (steps of 0.02 in ln V), and the shape and atoms relaxed, in the same magnetic order, the pressure changes by +3.57 and −2.79 GPa, which is a bulk modulus of 159 GPa. Each 1% of volume changes a by 0.36%, b by 0.36% and c by 0.28%.", "The integral of the spin density's size, which is 0.39 μB per atom, changes by −15.46% when squeezed and by +42.79% when stretched. Those make no single slope, as where the spin state changes. The squeezed side alone gives a d ln m/d ln V of 7.73 and the stretched side 21.40, and neither counts as a result.", "The remaining notes are on the crystal's structure and ground state.", "The magnetic order is undecided, since the lowest states are too close to rank with confidence."]}, "run_times": {"this_property": ["r²SCAN relaxation in a fixed cell, 8 runs (32 atoms, 216 k-points, spin-polarised): from 2.6 min to 7.8 min (both of those: 4 steps) on 16 vCPUs, summing to 41 min."]}}